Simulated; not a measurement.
{"formula": "Bi2S3", "space_group": "Pnma", "property": "the optical frequencies, with the atoms that move in each", "method": {"name": "lattice dynamics at Γ, starting from the crystal as relaxed in rev-vdW-DF2", "program": "VASP 6.6.1", "run_in": "rev-vdW-DF2", "as_run": ["VASP calculated the vibrations at Γ from displacements in rev-vdW-DF2, for the relaxed crystal."], "in_general": "The harmonic frequencies at the zone centre of the primitive cell are calculated in the ground state's own method and magnetic order, for a metal or an insulator. They leave out the longitudinal shift, anharmonicity and the rest of the zone, so they can't show that a crystal is stable. Against 15 or more crystals' measurements, r²SCAN's and HSE06's highest frequency was typically 2 or 3% off, more if soft. Our DFT code gives the force constants, or VASP the forces on displaced atoms, from which our own scripts take them. The scripts impose the crystal's symmetry and the acoustic sum rule, and find the modes."}, "notes": ["VASP calculated the vibrations at Γ from displacements in rev-vdW-DF2, for the relaxed crystal."], "values": {"lowest_optical_vibration_at_Γ_in_cm⁻¹": 21, "highest_vibration_at_Γ_without_the_longitudinal_shift_in_cm⁻¹": 286}, "structure": {"cell": {"a": 11.301, "b": 4.006, "c": 11.071}, "sites": [["Bi", "4c", 0.0083, 0.25, 0.1742], ["Bi", "4c", 0.3364, 0.25, 0.9671], ["S", "4c", 0.0502, 0.25, 0.6296], ["S", "4c", 0.2167, 0.25, 0.305], ["S", "4c", 0.3777, 0.25, 0.5571]], "relaxed_in": "rev-vdW-DF2", "starting_structure": "a measured one from the Crystallography Open Database"}, "notes_on_the_results": {"notes": ["Optical vibrations at Γ in cm⁻¹, each with the element that has the largest share of its kinetic energy: 21 (85% Bi), 28 (92% Bi), 33 (93% Bi), 34 (97% Bi), 37 (97% Bi), 40 (96% Bi), 44 (91% Bi), 46 (95% Bi), 47 (94% Bi), 51 (95% Bi), 52 (96% Bi), 54 (94% Bi), 57 (81% Bi), 60 (88% Bi), 71 (92% Bi), 78 (84% Bi), 80 (81% Bi), 83 (90% Bi), 84 (92% Bi), 96 (93% Bi), 103 (90% Bi), 108 (81% S), 114 (74% S), 122 (86% S), 134 (89% S), 165 (98% S), 175 (98% S), 176 (97% S), 179 (94% S), 179 (81% S), 182 (90% S), 186 (94% S), 186 (96% S), 191 (96% S), 195 (95% S), 197 (96% S), 199 (95% S), 207 (99% S), 207 (90% S), 208 (99% S), 208 (96% S), 209 (97% S), 218 (99% S), 220 (99% S), 228 (97% S), 231 (96% S), 233 (94% S), 234 (93% S), 246 (96% S), 249 (96% S), 256 (92% S), 257 (95% S), 264 (89% S), 265 (96% S), 270 (94% S), 273 (94% S), 286 (92% S). In a polar crystal these are the transverse frequencies.", "Each element's frequency in cm⁻¹, if one of its atoms moved in every primitive cell, all in step, with the other atoms held, as a root mean square over sites and directions: Bi 83 and S 206. The root mean square of all the frequencies at Γ, with the three acoustic ones as zero, is 168 cm⁻¹."]}, "run_times": {"this_calculation": ["VASP, rev-vdW-DF2 forces in one displaced cell for Γ phonons, 40 runs (20 atoms): from 4.7 min (60 k-points) to 32 min (192 k-points) on 16 vCPUs, summing to 8.7 h."]}}